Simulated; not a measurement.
{"formula": "Sr3ZnCoO6", "space_group": "C2/c", "property": "phonon spectrum", "method": {"name": "harmonic phonons by finite displacements in r²SCAN+U", "program": "The DFT code for the forces and phonopy 4.13 for the interpolation, with our own scripts for the force constants and sums", "known_error": "In our tests of r²SCAN on magnetic insulators, mostly with a U, the highest optical frequency at Γ, without any longitudinal shift, was typically 1% from the measured one and at worst 35% (17 crystals), and the entropy, which lacks the spins' part, up to 22% too low (4)."}, "notes": ["The force constants are from frozen waves at 6 distinct wavevectors, on a superlattice that is at least 13 Å across.", "The LO–TO splitting is from Born charges and ε∞ found by perturbation theory with PBEsol+U, on the crystal as relaxed in PBEsol+U, with a U of 3.32 eV on Co, so the longitudinal modes and the highest frequency are less sure than the rest.", "The optical frequencies at Γ are without the shift of the longitudinal modes.", "The sums over the modes are given whether or not the crystal survives to each temperature, and leave out anharmonicity, thermal expansion and the spins' part.", "An instability between the calculated wavevectors could be missed, as could a weak one to a uniform strain.", "The Debye temperature is that of a Debye spectrum with the same mean frequency, and can lie far from the usual one, which rests on the sound waves.", "The dispersion's lines are in the reciprocal axes of the conventional cell, and run from Γ up to the wave that doubles the primitive cell. A point with * is interpolated, which is least sure for the lowest branches, and can make a real mode imaginary. At ζ = 0 the longitudinal modes have their shift for that direction.", "Wavevectors q are in the reciprocal axes of the conventional cell.", "The remaining notes are on the crystal's structure and ground state.", "The crystal's structure is within 0.1 Å of space group R-3c.", "In our tests on oxides, the gap in r²SCAN with a U missed measured ones by 0.5 eV on average, and was about as often too wide as too narrow.", "r²SCAN+U can choose the wrong magnetic order, or give one to a crystal that really has none.", "With a U, an order of the d orbitals can distort a crystal far more than it really does."], "caution": "Some of these results are doubtful; see the notes after them.", "structure": {"cell": {"a": 9.02, "b": 9.495, "c": 6.632, "beta": 93.65}, "sites": [["Sr", "4e", 0, 0.1143, 0.25], ["Sr", "8f", 0.1827, 0.4318, 0.3858], ["Zn", "4e", 0, 0.7476, 0.25], ["Co", "4c", 0.25, 0.25, 0], ["O", "8f", 0.0702, 0.3441, 0.0441], ["O", "8f", 0.1321, 0.0929, 0.9143], ["O", "8f", 0.2231, 0.3151, 0.7237]], "relaxed_in": "r²SCAN+U (U = 2.3 eV on Co)", "starting_structure": "a measured one from the Crystallography Open Database"}, "values": {"has_imaginary_modes": false, "highest_frequency_cm-1": 610, "optical_frequencies_at_gamma_cm-1": [109, 109, 119, 122, 123, 124, 127, 133, 135, 137, 139, 155, 164, 166, 172, 173, 175, 176, 193, 194, 202, 202, 207, 209, 219, 222, 224, 231, 241, 252, 258, 262, 264, 281, 308, 319, 337, 387, 387, 389, 395, 406, 410, 418, 428, 430, 438, 438, 450, 462, 465, 484, 489, 490, 500, 502, 504, 526, 534, 535, 546, 593, 606], "highest_longitudinal_frequency_at_gamma_cm-1": 610, "frequencies_at_zone_boundary_cm-1": {"q = (1/2, 1/2, 1/2)": [63, 88, 98, 104, 106, 107, 107, 114, 120, 124, 131, 137, 142, 142, 151, 160, 162, 167, 168, 173, 174, 185, 189, 196, 205, 207, 212, 217, 222, 222, 234, 236, 257, 261, 268, 286, 296, 311, 318, 342, 369, 387, 387, 394, 407, 411, 425, 426, 429, 432, 434, 448, 465, 467, 488, 493, 502, 508, 509, 518, 522, 534, 586, 595, 602, 607], "q = (1, 0, 0)": [71, 87, 97, 104, 107, 109, 110, 114, 119, 122, 129, 140, 145, 148, 151, 158, 159, 164, 169, 172, 173, 184, 192, 192, 207, 208, 210, 218, 219, 223, 231, 233, 261, 267, 267, 278, 297, 311, 326, 334, 363, 387, 392, 396, 406, 408, 416, 427, 428, 432, 437, 440, 463, 468, 485, 492, 492, 512, 515, 518, 527, 540, 591, 595, 606, 608], "q = (1/2, 1/2, 0)": [77, 80, 90, 91, 117, 117, 123, 124, 126, 126, 128, 132, 141, 144, 150, 151, 160, 161, 167, 168, 174, 175, 189, 190, 214, 217, 219, 221, 224, 225, 232, 232, 236, 236, 289, 292, 301, 302, 346, 353, 359, 365, 402, 403, 410, 410, 425, 425, 436, 437, 441, 445, 455, 465, 474, 483, 503, 505, 512, 521, 527, 530, 588, 595, 602, 603], "q = (0, 0, 1/2)": [77, 77, 90, 90, 119, 119, 123, 123, 126, 126, 126, 126, 140, 140, 149, 149, 160, 160, 165, 165, 181, 181, 191, 191, 215, 215, 218, 218, 225, 225, 233, 233, 242, 242, 289, 289, 304, 304, 344, 344, 364, 364, 403, 403, 411, 411, 423, 423, 434, 434, 445, 445, 465, 465, 480, 480, 499, 499, 517, 517, 532, 532, 581, 581, 600, 600], "q = (1, 0, 1/2)": [105, 105, 107, 107, 113, 113, 116, 116, 120, 120, 140, 140, 143, 143, 149, 149, 162, 162, 167, 167, 175, 175, 203, 203, 204, 204, 208, 208, 219, 219, 237, 237, 242, 242, 273, 273, 312, 312, 348, 348, 365, 365, 393, 393, 406, 406, 423, 423, 428, 428, 442, 442, 452, 452, 460, 460, 497, 497, 556, 556, 563, 563, 573, 573, 601, 601]}, "dispersion_cm-1": {"(ζ, 0, 0)": {"ζ = 0": [0, 0, 0, 109, 109, 119, 122, 123, 124, 127, 133, 135, 137, 139, 155, 164, 166, 172, 173, 175, 176, 193, 194, 202, 204, 207, 209, 219, 224, 225, 231, 241, 252, 262, 264, 281, 308, 319, 324, 337, 387, 387, 389, 395, 410, 410, 418, 428, 430, 438, 444, 450, 465, 468, 484, 489, 490, 502, 504, 526, 527, 535, 546, 593, 606, 606], "ζ = 1/2*": [49, 64, 100, 104, 108, 115, 118, 120, 125, 125, 127, 138, 139, 151, 152, 156, 158, 163, 164, 168, 176, 185, 189, 201, 207, 215, 217, 219, 222, 226, 231, 232, 236, 240, 276, 288, 306, 312, 346, 350, 360, 362, 399, 408, 411, 412, 414, 426, 434, 436, 439, 447, 454, 472, 482, 490, 491, 494, 513, 518, 532, 549, 573, 601, 602, 602], "ζ = 1": [71, 87, 97, 104, 107, 109, 110, 114, 119, 122, 129, 140, 145, 148, 151, 158, 159, 164, 169, 172, 173, 184, 192, 192, 207, 208, 210, 218, 219, 223, 231, 233, 261, 267, 267, 278, 297, 311, 326, 334, 363, 387, 392, 396, 406, 408, 416, 427, 428, 432, 437, 440, 463, 468, 485, 492, 492, 512, 515, 518, 527, 540, 591, 595, 606, 608]}, "(0, ζ, 0)": {"ζ = 0": [0, 0, 0, 109, 109, 119, 122, 123, 124, 127, 133, 135, 138, 139, 155, 164, 166, 172, 173, 175, 176, 193, 194, 202, 203, 209, 211, 222, 224, 231, 241, 252, 258, 262, 264, 281, 285, 310, 319, 337, 387, 387, 390, 395, 406, 412, 418, 428, 430, 438, 448, 450, 462, 465, 489, 490, 500, 502, 504, 507, 528, 534, 538, 593, 606, 610], "ζ = 1/2*": [43, 61, 102, 104, 108, 110, 118, 120, 125, 126, 128, 135, 141, 143, 147, 156, 161, 163, 171, 180, 181, 182, 183, 195, 201, 202, 210, 221, 227, 228, 233, 256, 262, 266, 270, 274, 297, 305, 323, 336, 377, 387, 392, 394, 404, 411, 416, 426, 433, 434, 440, 449, 460, 470, 482, 482, 490, 511, 512, 523, 526, 531, 569, 594, 607, 609], "ζ = 1": [71, 87, 97, 104, 107, 109, 110, 114, 119, 122, 129, 140, 145, 148, 151, 158, 159, 164, 169, 172, 173, 184, 192, 192, 207, 208, 210, 218, 219, 223, 231, 233, 261, 267, 267, 278, 297, 311, 326, 334, 363, 387, 392, 396, 406, 408, 416, 427, 428, 432, 437, 440, 463, 468, 485, 492, 492, 512, 515, 518, 527, 540, 591, 595, 606, 608]}, "(0, 0, ζ)": {"ζ = 0": [0, 0, 0, 109, 109, 119, 122, 123, 124, 127, 133, 135, 137, 140, 156, 164, 166, 172, 173, 175, 176, 193, 194, 202, 207, 207, 209, 219, 224, 231, 240, 241, 252, 262, 264, 280, 308, 315, 319, 339, 387, 387, 389, 395, 406, 410, 418, 428, 430, 438, 440, 450, 465, 465, 484, 489, 500, 502, 504, 521, 526, 535, 546, 593, 593, 606], "ζ = 1/4*": [41, 49, 68, 103, 110, 119, 120, 121, 123, 127, 128, 131, 139, 145, 156, 157, 165, 165, 170, 171, 179, 184, 193, 198, 207, 210, 214, 218, 224, 230, 235, 240, 242, 254, 274, 286, 309, 311, 329, 341, 375, 376, 398, 401, 407, 411, 423, 425, 428, 434, 445, 458, 462, 464, 473, 487, 498, 503, 507, 523, 525, 540, 557, 591, 595, 605], "ζ = 1/2": [77, 77, 90, 90, 119, 119, 123, 123, 126, 126, 126, 126, 140, 140, 149, 149, 160, 160, 165, 165, 181, 181, 191, 191, 215, 215, 218, 218, 225, 225, 233, 233, 242, 242, 289, 289, 304, 304, 344, 344, 364, 364, 403, 403, 411, 411, 423, 423, 434, 434, 445, 445, 465, 465, 480, 480, 499, 499, 517, 517, 532, 532, 581, 581, 600, 600]}}, "density_of_states": {"bin_width_cm-1": 40, "percent_of_modes": [0, 2, 9, 14, 11, 12, 5, 4, 3, 5, 11, 6, 7, 4, 4, 2]}, "mean_frequency_cm-1": 299, "mean_frequency_by_element_cm-1": {"Sr": 153, "Zn": 158, "Co": 343, "O": 389}, "debye_temperature_of_the_mean_frequency_K": 574, "widest_gap_cm-1": 0, "zero_point_energy_meV_per_atom": 55.6, "vibrational_free_energy_meV_per_atom": {"50 K": 55, "100 K": 54, "200 K": 43, "298 K": 24, "600 K": -72, "1000 K": -257}, "vibrational_entropy_J_per_K_mol_atoms": {"50 K": 1.3, "100 K": 5.6, "200 K": 14.7, "298 K": 22.2, "600 K": 37.9, "1000 K": 50.2}, "isochoric_heat_capacity_J_per_K_mol_atoms": {"50 K": 3.3, "100 K": 9.4, "200 K": 17.0, "298 K": 20.5, "600 K": 23.7, "1000 K": 24.5}, "isochoric_specific_heat_at_298_K_J_per_g_K": 0.467, "mean_on_site_force_constant_N_per_m": {"Sr": 135, "Zn": 114, "Co": 496, "O": 158}, "rms_displacement_along_one_axis_at_298_K_Å": {"Sr": 0.074, "Zn": 0.084, "Co": 0.059, "O": 0.083}, "rms_displacement_along_one_axis_at_0_K_Å": {"Sr": 0.038, "Zn": 0.044, "Co": 0.034, "O": 0.057}, "rms_displacement_by_axis_at_298_K_Å": {"Sr": {"a": 0.075, "b": 0.073, "c": 0.075}, "Zn": {"a": 0.073, "b": 0.092, "c": 0.088}, "Co": {"a": 0.058, "b": 0.061, "c": 0.058}, "O": {"a": 0.082, "b": 0.082, "c": 0.084}}}, "ground_state": {"method": "r²SCAN+U", "program": "dft", "energy_above_hull_meV_per_atom": 0, "magnetic_order": "antiferromagnetic", "kind_of_order_is_decided_in_this_method": false}, "notes_on_the_results": {"notes": ["The zone's boundary is listed only where a wave doubles the cell. The softest mode there has 71% of its kinetic energy on Sr and 29% on O. O moves furthest.", "The spectrum has no gap wider than 6 cm⁻¹.", "The forces are those of its calculated antiferromagnetic order at 0 K.", "Its d or f orbitals are ordered, and how its modes split depends on which of their states the search found.", "The remaining notes are on the crystal's structure and ground state.", "The crystal's relaxation began in space group R-3c with 22 atoms in the primitive cell, and didn't keep that symmetry.", "The magnetic order is undecided, since the lowest states are too close to rank with confidence."]}, "run_times": {"this_property": ["r²SCAN+U single point, 161 runs (spin-polarised): from 45 s (22 atoms, 128 k-points) to 6.1 min (44 atoms, 64 k-points) on 16 vCPUs (AMD EPYC), summing to 7.2 h.", "PBEsol+U single point, 4 runs (22 atoms, spin-polarised): from 10 s (24 k-points, light settings) to 29 s (36 k-points) on 4 vCPUs (AMD EPYC), summing to 82 s.", "PBEsol+U search for the lowest filling of the orbitals, 2 runs (22 atoms, 12 k-points, spin-polarised, light settings): 17 to 95 s each on 4 vCPUs (AMD EPYC).", "PBEsol+U relaxation, 2 runs (22 atoms, spin-polarised): 23 s (36 k-points, 7 steps) and 42 s (144 k-points, 2 steps) on 16 vCPUs (AMD EPYC).", "PBEsol+U single point with band energies, 2 runs (22 atoms, 144 k-points, spin-polarised): 40 s (bands at 81 k-points) and 49 s (bands at 148 k-points) on 16 vCPUs (AMD EPYC).", "PBEsol+U DFPT permittivity and Born charges with their ground state (22 atoms, 96 k-points, 384-point k-mesh for the field's response in a reduced basis, spin-polarised): 8.5 min on 32 vCPUs (AMD EPYC).", "phonopy, phonon spectrum and thermal properties from given force constants (22 atoms): 7 s on 4 vCPUs (AMD EPYC).", "phonopy, phonon density of states from given force constants (22 atoms): 4 s on 4 vCPUs (AMD EPYC).", "phonopy, phonon dispersion from given force constants (22 atoms): 2 s on 4 vCPUs (Intel Xeon).", "Together these used 121 vCPU-hours."]}}